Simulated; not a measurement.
{"material": "amorphous SiO₂/largely crystalline HfO₂ with an oxide layer of In", "family": "dipole layers between amorphous silica and largely crystalline hafnia", "design": {"dopant": "In", "codopant": null, "share": 50}, "added_cations_1e14_per_cm2": {"In": 7.26}, "method": "Learned potentials made this structure. NEP89 quenched the two films, and PET-MAD relaxed them, and then, with every mass set to 25 u, melted the middle of the stack at 5000 K, held it at 3200 K for 4.5 ps, cooled it to 1400 K in 9 ps and then to 100 K, and relaxed it. r²SCAN at 500 eV (PAW, Γ point, dipole correction) then relaxed it for up to 12 steps, towards 0.12 eV/Å. Atoms tagged 0 stayed where the potentials put them, and those tagged 2 moved as one body. The undoped stacks' and crystalline oxides' values were calculated beforehand in the DFT code, with the same PAW files. A threshold shift is the vacuum step of a blank, which is the same stack with a layer of HfO₂, less this stack's.", "check_against_measurements": "This method missed its check: for six elements, differences between mean shifts were 0.32 V off, where 0.25 was allowed and predicting no change gives 0.44. That supports a large change's direction, and not its size. The other quantities are unchecked. No measured shift was compared for In.", "limits": "There is no silicon channel, gate metal or fixed charge, and the layer was put at the interface by hand. The potentials have no explicit long-range electrostatics. PET-MAD's energies favour large dipoles more than r²SCAN's do, so it probably exaggerates differences between layers. The slab's free faces can set its gap. The melt's height is fixed by an assumed volume for each oxide, which the added thickness mostly repeats.", "note": "This is one small glass. Its step scatters from glass to glass by 0.6 to 1.2 V, depending on the layer, so only the mean of many is a prediction. A state's shares are as the DFT code divides it among the atoms, and another division would give other shares.", "zero_of_the_shifts": "The blank only adds HfO₂ to HfO₂, which should shift nothing, yet its vacuum step lies 0.26 ± 0.05 V from that of the stack with no layer, for an unknown cause. So the zero of these shifts is unsure by about that much, and those from the blank were mostly more negative than the measured ones. This layer's mean shift is negative from the blank and positive from the stack with no layer, so the calculation doesn't show which way it moves a threshold.", "threshold_shift_of_all_cells_V": {"mean": -0.026, "standard_error": 0.066, "cells": 124, "mean_from_the_stack_with_no_layer": 0.25}, "r2SCAN": {"vacuum_step_hafnia_less_silica_eV": -1.555, "slab_gap_eV": 2.808, "highest_filled_state_shares": {"O": 0.95, "Si": 0.01, "Hf": 0.02, "In": 0.02}, "lowest_empty_state_shares": {"O": 0.54, "Si": 0.02, "Hf": 0.04, "In": 0.4}, "threshold_shift_V": 0.061, "largest_force_left_eV_per_angstrom": 0.107, "dopants": {"In": {"effective_coordination_number": 4.2, "oxygen_bond_angstrom": 2.089, "share_of_its_oxygens_on_Si": 0.35, "share_of_its_oxygens_on_Hf": 0.58}}, "Si_O_Si_bridges": 44, "oxygens_on_one_Si": 9, "O_O_bonds": 0}, "HSE06_on_that_structure": {"vacuum_step_hafnia_less_silica_eV": -1.684, "slab_gap_eV": 3.886}, "structure_from_the_learned_potentials": {"cell_angstrom": [10.5, 10.5, 29.0], "elements": "O Si Si O O Si Si O O Si O O Si O O O O O Si O O O O O O O O O Si O O Si O O O Si Si O O O Si O O O Si O O Si O O Si Si Si O Si O O O O Si O O Si Si Si O Si Si O O O O Hf Hf O Hf Hf O O O Hf Hf O O O O O O O O O O Hf O O O Hf Hf Hf O O O O O O Hf O Hf O O O O O O O O O Hf Hf Hf O O O Hf O O O Hf O O Hf Hf Hf O O Hf O O Hf O O Hf O Hf In In O O In O In O O In O O In O O O In O In O", "tags": "10001011111010010011000010101010111011110000100001011100011010100010011012111211221212221212222112122111222112121122222121111112121121222211112211111111111111111111", "positions_angstrom": [[10.115, 0.215, 9.748], [2.773, 7.508, 6.037], [5.548, 6.995, 6.842], [3.584, 1.217, 7.782], [2.85, 0.939, 10.361], [3.217, 6.475, 8.548], [9.808, 5.398, 10.542], [3.067, 1.287, 13.064], [4.859, 10.002, 9.592], [5.102, 9.166, 10.998], [8.311, 2.514, 9.089], [2.497, 7.604, 7.637], [2.763, 0.282, 11.853], [8.548, 8.969, 5.88], [0.393, 4.509, 6.616], [0.687, 7.756, 12.662], [6.854, 7.806, 7.354], [10.115, 5.268, 8.979], [4.086, 0.942, 9.304], [5.228, 7.477, 10.928], [9.142, 8.653, 8.45], [6.147, 5.694, 6.08], [2.276, 0.732, 5.65], [8.913, 0.657, 7.417], [9.094, 4.307, 15.319], [10.33, 0.14, 5.272], [1.258, 10.222, 12.047], [8.212, 4.478, 7.323], [0.361, 8.956, 11.64], [4.796, 1.503, 5.5], [9.315, 3.969, 11.151], [2.027, 4.667, 6.57], [3.028, 6.761, 10.109], [9.256, 9.471, 11.777], [5.016, 2.196, 9.76], [0.05, 9.358, 8.87], [5.459, 3.736, 9.599], [3.793, 9.501, 11.898], [8.44, 1.587, 11.507], [2.965, 6.214, 12.522], [6.69, 4.342, 6.78], [7.545, 0.778, 5.156], [4.416, 7.71, 5.885], [2.776, 3.269, 6.16], [8.809, 0.182, 10.743], [5.593, 3.934, 7.923], [2.401, 5.958, 5.602], [9.656, 5.201, 7.432], [9.346, 6.672, 6.821], [5.277, 5.721, 12.617], [8.824, 0.057, 5.885], [9.429, 0.043, 15.426], [1.316, 6.249, 12.558], [0.69, 8.486, 10.09], [1.202, 10.078, 5.977], [2.55, 5.073, 8.058], [4.798, 6.534, 8.202], [0.745, 5.639, 11.194], [4.508, 4.809, 10.351], [6.364, 1.635, 5.913], [6.806, 3.839, 10.581], [6.475, 1.238, 7.495], [8.196, 2.96, 10.643], [3.366, 1.736, 6.267], [7.773, 1.135, 8.479], [0.888, 9.844, 7.568], [4.099, 6.166, 11.263], [8.456, 7.984, 7.145], [6.737, 3.186, 5.668], [9.166, 9.045, 16.06], [7.573, 0.065, 9.666], [1.851, 8.677, 5.384], [4.639, 3.393, 19.785], [4.524, 2.235, 23.418], [1.534, 1.794, 19.002], [6.106, 5.788, 18.108], [2.975, 5.917, 17.627], [2.772, 1.086, 23.842], [6.315, 1.74, 16.852], [7.385, 9.743, 17.947], [2.77, 10.152, 22.315], [6.276, 10.151, 22.313], [5.807, 4.014, 15.283], [4.523, 3.488, 21.836], [5.868, 9.13, 15.02], [6.275, 8.778, 23.783], [9.773, 8.777, 23.794], [8.034, 8.74, 21.831], [0.998, 2.767, 15.438], [2.771, 6.339, 23.843], [6.188, 9.89, 20.231], [4.523, 0.763, 22.027], [9.771, 4.897, 22.319], [8.023, 6.016, 22.023], [6.274, 1.086, 23.841], [4.582, 4.293, 17.948], [8.1, 8.744, 19.655], [4.523, 7.485, 23.415], [0.762, 4.618, 15.609], [1.015, 8.739, 21.831], [8.025, 3.49, 21.834], [9.414, 10.211, 20.085], [3.013, 9.8, 20.02], [3.244, 1.211, 16.401], [1.022, 0.767, 22.026], [2.77, 4.899, 22.321], [4.522, 6.013, 22.028], [0.096, 8.119, 17.238], [6.202, 4.809, 20.108], [6.274, 3.527, 23.789], [4.075, 6.664, 19.159], [8.025, 0.766, 22.023], [7.75, 7.312, 13.633], [2.816, 4.296, 20.128], [1.022, 3.488, 21.839], [2.769, 8.779, 23.783], [6.273, 6.338, 23.842], [8.025, 2.233, 23.417], [6.273, 4.9, 22.318], [2.728, 0.339, 18.272], [4.524, 8.738, 21.831], [9.578, 2.645, 19.021], [7.537, 4.358, 17.872], [6.105, 0.721, 18.583], [0.996, 9.976, 17.664], [6.608, 2.26, 19.738], [9.784, 4.789, 20.226], [8.024, 7.485, 23.414], [0.851, 5.37, 13.793], [9.769, 3.525, 23.793], [8.088, 3.72, 19.707], [0.914, 3.671, 19.544], [1.02, 7.486, 23.416], [1.303, 4.67, 17.824], [9.77, 6.334, 23.844], [9.773, 10.147, 22.317], [9.773, 1.082, 23.844], [1.02, 6.014, 22.028], [4.559, 8.484, 19.779], [4.795, 6.719, 16.616], [4.267, 1.644, 18.885], [6.11, 8.518, 16.758], [2.773, 3.528, 23.794], [1.022, 2.232, 23.421], [7.311, 9.396, 13.587], [4.529, 2.8, 16.333], [2.007, 7.54, 17.434], [8.292, 0.462, 14.353], [10.104, 0.783, 18.464], [6.435, 7.521, 19.153], [4.593, 5.588, 14.59], [10.379, 6.515, 16.09], [0.408, 10.367, 14.823], [1.918, 1.156, 14.717], [8.67, 6.507, 10.782], [9.226, 1.227, 16.59], [7.85, 2.935, 16.138], [4.68, 9.583, 17.969], [6.483, 9.479, 11.748], [2.928, 4.996, 15.707], [8.557, 6.326, 15.215], [9.49, 7.703, 18.787], [7.015, 6.561, 11.855], [7.279, 6.857, 16.75]]}, "structure_after_r2SCAN": {"cell_angstrom": [10.5, 10.5, 29.0], "elements": "O Si Si O O Si Si O O Si O O Si O O O O O Si O O O O O O O O O Si O O Si O O O Si Si O O O Si O O O Si O O Si O O Si Si Si O Si O O O O Si O O Si Si Si O Si Si O O O O Hf Hf O Hf Hf O O O Hf Hf O O O O O O O O O O Hf O O O Hf Hf Hf O O O O O O Hf O Hf O O O O O O O O O Hf Hf Hf O O O Hf O O O Hf O O Hf Hf Hf O O Hf O O Hf O O Hf O Hf In In O O In O In O O In O O In O O O In O In O", "tags": "10001011111010010011000010101010111011110000100001011100011010100010011012111211221212221212222112122111222112121122222121111112121121222211112211111111111111111111", "positions_angstrom": [[10.145, 0.24, 9.72], [2.773, 7.508, 6.037], [5.548, 6.995, 6.842], [3.584, 1.217, 7.782], [2.81, 0.962, 10.339], [3.217, 6.475, 8.548], [9.783, 5.454, 10.534], [3.04, 1.407, 13.034], [4.876, 10.085, 9.587], [5.074, 9.217, 10.96], [8.338, 2.507, 9.08], [2.497, 7.604, 7.637], [2.759, 0.364, 11.852], [8.548, 8.969, 5.88], [0.393, 4.509, 6.616], [0.735, 7.82, 12.661], [6.854, 7.806, 7.354], [10.115, 5.268, 8.979], [4.06, 0.996, 9.306], [5.151, 7.571, 10.752], [9.142, 8.653, 8.45], [6.147, 5.694, 6.08], [2.276, 0.732, 5.65], [8.913, 0.657, 7.417], [8.999, 4.51, 15.318], [10.33, 0.14, 5.272], [1.269, 10.277, 12.075], [8.212, 4.478, 7.323], [0.382, 9.009, 11.644], [4.796, 1.503, 5.5], [9.304, 4.023, 11.142], [2.027, 4.667, 6.57], [2.988, 6.745, 10.105], [9.282, 9.532, 11.775], [4.962, 2.247, 9.782], [0.05, 9.358, 8.87], [5.458, 3.768, 9.601], [3.83, 9.613, 11.915], [8.484, 1.629, 11.492], [2.976, 6.243, 12.516], [6.69, 4.342, 6.78], [7.545, 0.778, 5.156], [4.416, 7.71, 5.885], [2.776, 3.269, 6.16], [8.863, 0.238, 10.726], [5.593, 3.934, 7.923], [2.401, 5.958, 5.602], [9.656, 5.201, 7.432], [9.346, 6.672, 6.821], [5.325, 5.989, 12.562], [8.824, 0.057, 5.885], [9.326, 0.336, 15.374], [1.319, 6.3, 12.531], [0.708, 8.525, 10.102], [1.202, 10.078, 5.977], [2.55, 5.073, 8.058], [4.798, 6.534, 8.202], [0.723, 5.696, 11.184], [4.535, 4.853, 10.365], [6.364, 1.635, 5.913], [6.805, 3.816, 10.552], [6.475, 1.238, 7.495], [8.209, 2.997, 10.622], [3.366, 1.736, 6.267], [7.773, 1.135, 8.479], [0.888, 9.844, 7.568], [4.125, 6.229, 11.235], [8.456, 7.984, 7.145], [6.737, 3.186, 5.668], [8.972, 9.334, 15.961], [7.594, 0.081, 9.691], [1.851, 8.677, 5.384], [4.504, 3.683, 19.717], [4.386, 2.517, 23.345], [1.398, 2.078, 18.947], [5.978, 6.071, 18.026], [2.858, 6.197, 17.54], [2.634, 1.368, 23.77], [6.139, 2.004, 16.791], [7.259, 10.041, 17.89], [2.632, 10.434, 22.242], [6.138, 10.433, 22.24], [5.708, 4.246, 15.185], [4.385, 3.77, 21.764], [5.797, 9.463, 14.967], [6.137, 9.06, 23.71], [9.635, 9.059, 23.722], [7.896, 9.022, 21.759], [0.922, 2.952, 15.354], [2.633, 6.621, 23.771], [6.054, 10.167, 20.161], [4.385, 1.045, 21.955], [9.633, 5.179, 22.246], [7.885, 6.298, 21.951], [6.136, 1.368, 23.768], [4.468, 4.555, 17.876], [7.981, 9.023, 19.574], [4.385, 7.767, 23.342], [0.647, 4.786, 15.595], [0.877, 9.021, 21.759], [7.887, 3.772, 21.762], [9.268, 10.497, 20.032], [2.884, 10.068, 19.953], [3.14, 1.457, 16.354], [0.884, 1.048, 21.953], [2.632, 5.181, 22.249], [4.384, 6.295, 21.956], [-0.018, 8.407, 17.087], [6.073, 5.096, 20.039], [6.136, 3.809, 23.717], [3.971, 6.943, 19.056], [7.887, 1.048, 21.95], [7.76, 7.564, 13.622], [2.681, 4.602, 20.054], [0.884, 3.77, 21.766], [2.631, 9.06, 23.71], [6.135, 6.62, 23.769], [7.887, 2.515, 23.344], [6.135, 5.182, 22.246], [2.594, 0.615, 18.223], [4.386, 9.02, 21.759], [9.445, 2.923, 18.96], [7.397, 4.624, 17.794], [5.95, 1.006, 18.526], [0.861, 10.246, 17.622], [6.469, 2.545, 19.664], [9.645, 5.074, 20.148], [7.886, 7.767, 23.342], [0.828, 5.452, 13.768], [9.631, 3.807, 23.72], [7.954, 3.999, 19.632], [0.782, 3.954, 19.489], [0.882, 7.768, 23.343], [1.186, 4.927, 17.752], [9.632, 6.616, 23.771], [9.635, 10.429, 22.244], [9.635, 1.364, 23.771], [0.882, 6.296, 21.955], [4.44, 8.761, 19.71], [4.679, 6.983, 16.51], [4.113, 1.92, 18.864], [6.006, 8.805, 16.693], [2.635, 3.81, 23.721], [0.884, 2.514, 23.348], [7.324, 9.619, 13.622], [4.367, 3.099, 16.242], [1.892, 7.814, 17.305], [8.246, 0.781, 14.248], [9.97, 1.054, 18.41], [6.318, 7.807, 19.072], [4.5, 5.819, 14.481], [10.294, 6.769, 15.98], [0.323, 10.555, 14.847], [1.842, 1.332, 14.658], [8.667, 6.581, 10.765], [9.099, 1.507, 16.532], [7.674, 3.176, 16.064], [4.553, 9.854, 17.904], [6.492, 9.331, 11.757], [2.866, 5.185, 15.67], [8.438, 6.504, 15.197], [9.372, 8.035, 18.645], [7.014, 7.014, 11.788], [7.163, 7.134, 16.681]]}, "run_times": ["melt and quench of 2 cells with the learned potential PET-MAD, 64 runs (164 atoms): 2,241 to 4,167 s each on 4 vCPUs (AMD EPYC, Intel Xeon).", "r²SCAN relaxation, 127 runs (164 atoms): 98 to 1,196 s each on 16 vCPUs (AMD EPYC, Intel Xeon).", "HSE06 single point, 4 runs (164 atoms): 420 to 508 s each on 16 vCPUs (AMD EPYC)."]}